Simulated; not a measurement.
{"material": "amorphous Al₁O₀.₆N₀.₆ on GaN", "family": "amorphous insulators on GaN and silicon carbide", "design": {"channel": "GaN", "host": "Al", "guest": null, "share": 0.5, "nitrogen": 0.5}, "what": "one cell of amorphous Al₁O₀.₆N₀.₆", "formula": "Al60N36O36", "method": "Quenched from the melt with the learned potential PET-MAD, which also gave the vibrations, and relaxed with its cell in r²SCAN (our DFT code). The gap with vibrations is from one snapshot, so its difference from the gap at rest is noisy. A gap is at Γ. It passes over one filled level for every 20 anions, and up to as many empty ones that are spread over fewer than ten atoms. Our DFT code is version 0.2.0, and VASP is version 6.6.1, in our patched build r10. PET-MAD gives forces in two ways, as the gradient of its energy and by a quicker direct prediction, which needn't agree with it. This cell was quenched with the gradient, and the glasses in the method's own check against measurements with the direct forces. The optical permittivity is from r²SCAN in VASP.", "check_against_measurements": {"summary": "Barriers for holes were compared with 18 photoemission values from three groups, mostly of simple oxides on GaN. A change of insulator within one group's values was 0.63 eV off, against 1.03 eV for predicting no change, but among the metal oxides alone it was hardly better than predicting no change. Barriers for electrons failed the same check (1.6 eV off, no better than no change), and oxynitrides, the interface's own dipole and the other properties are unchecked.", "properties": {"barrier for holes": {"bar": "missed, with an error in a change of 0.63 eV, where 0.5 was allowed and predicting no change gives 1.03", "least_change_taken_as_resolved": "0.65 eV"}}, "failed": {"barrier for electrons": "an error in a change of 1.63 eV, against a bar of 0.50 and 1.60 for predicting no change"}}, "known_limit": "Against 12 measured cases on GaN and SiC, ten of this method's conduction edges were within about 0.8 eV, as often high as low. MgO's was about 3 eV too low, and that of an oxide of Al and Ti 1.5 eV too high. So a change in the barrier for electrons between insulators was no better than predicting none.", "caveats": ["By our own rule, a cell is partly crystallised if its cations' strongest Bragg peak is over half a perfect crystal's. Glassy ones have 0.15 to 0.4 of it, and some lie between.", "The hybrid's gaps of these glasses can miss those of real films by about 2 eV either way. Silica's is 9.9 eV against a measured 8.9 (Afanas'ev and Stesmans, 2000), and MgO's barriers on GaN are 2.3 eV for holes and 0.1 for electrons, against a measured 1.2 and 2.8 (Supardan and colleagues, 2019)."], "quench_ps": 14.4, "partly_crystallised": false, "density_g_cm3": 2.976, "optical_permittivity_zz": 3.532, "gap_ev": {"r2scan": 3.139, "hse06": 3.957, "dielectric_dependent_pbe0": 4.969, "dielectric_dependent_pbe0_with_vibrations": 4.831}, "cations": {"Al": {"anions_around": 4.183, "median_bond_angstrom": 1.852}}, "largest_force_left_ev_angstrom": 0.033, "structure_from_learned_potential": {"lattice_angstrom": [[11.476, 0.0, 0.0], [0.0, 11.476, 0.0], [0.0, 0.0, 11.476]], "sites_fractional": [["O", 0.0442, 0.0654, 0.6846], ["N", 0.3089, 0.6063, 0.2655], ["N", 0.8984, 0.3832, 0.4855], ["Al", 0.3569, 0.0631, 0.081], ["Al", 0.3771, 0.3918, 0.4881], ["Al", 0.0618, 0.7317, 0.9872], ["O", 0.4755, 0.8763, 0.2426], ["N", 0.267, 0.8605, 0.347], ["Al", 0.7277, 0.7046, 0.3704], ["N", 0.697, 0.4891, 0.3659], ["Al", 0.8129, 0.1682, 0.1755], ["Al", 0.6361, 0.4659, 0.9652], ["N", 0.3283, 0.4668, 0.6209], ["Al", 0.1038, 0.9332, 0.121], ["Al", 0.0414, 0.4261, 0.4262], ["O", 0.7629, 0.698, 0.754], ["Al", 0.1056, 0.8857, 0.4016], ["Al", 0.8262, 0.4006, 0.7676], ["O", 0.4712, 0.5068, 0.4403], ["Al", 0.5736, 0.8848, 0.3615], ["Al", 0.0047, 0.0768, 0.3516], ["Al", 0.9991, 0.3212, 0.1952], ["O", 0.7638, 0.9886, 0.9572], ["Al", 0.2439, 0.4607, 0.2612], ["O", 0.9526, 0.9563, 0.4358], ["O", 0.0819, 0.4259, 0.2764], ["Al", 0.3016, 0.4138, 0.7757], ["O", 0.4642, 0.9524, 0.0173], ["N", 0.429, 0.8826, 0.5925], ["N", 0.9263, 0.29, 0.722], ["N", 0.5607, 0.732, 0.4162], ["O", 0.6877, 0.2399, 0.3982], ["O", 0.2212, 0.3815, 0.9227], ["O", 0.1407, 0.1571, 0.8969], ["N", 0.3023, 0.3797, 0.1359], ["Al", 0.7633, 0.6973, 0.0767], ["O", 0.3535, 0.7621, 0.0769], ["Al", 0.6629, 0.0096, 0.7037], ["Al", 0.8834, 0.9012, 0.9955], ["Al", 0.6643, 0.5887, 0.7261], ["Al", 0.7888, 0.5007, 0.5003], ["O", 0.838, 0.118, 0.5291], ["Al", 0.7567, 0.1449, 0.9113], ["Al", 0.1149, 0.8069, 0.7], ["N", 0.3553, 0.1896, 0.991], ["O", 0.1222, 0.6024, 0.9269], ["O", 0.6989, 0.5469, 0.0823], ["N", 0.3113, 0.1388, 0.5661], ["N", 0.9227, 0.2004, 0.2927], ["Al", 0.355, 0.4519, 0.9997], ["O", 0.1233, 0.1042, 0.4449], ["Al", 0.7692, 0.5085, 0.2244], ["Al", 0.3033, 0.8232, 0.508], ["N", 0.353, 0.5495, 0.8672], ["Al", 0.8029, 0.9639, 0.4711], ["Al", 0.9571, 0.7576, 0.2338], ["O", 0.8783, 0.8822, 0.1539], ["O", 0.5812, 0.922, 0.8121], ["Al", 0.3726, 0.9808, 0.3056], ["N", 0.0972, 0.7667, 0.1415], ["N", 0.2907, 0.3364, 0.3695], ["Al", 0.4368, 0.9492, 0.7444], ["O", 0.024, 0.7518, 0.3779], ["N", 0.8656, 0.1937, 0.0237], ["Al", 0.5934, 0.3684, 0.3977], ["N", 0.1514, 0.8175, 0.8701], ["O", 0.9297, 0.5188, 0.8081], ["O", 0.2079, 0.6765, 0.6984], ["Al", 0.3237, 0.8723, 0.9519], ["Al", 0.6117, 0.9619, 0.9595], ["O", 0.7353, 0.4728, 0.6553], ["N", 0.528, 0.0856, 0.666], ["Al", 0.4711, 0.6483, 0.8227], ["Al", 0.0209, 0.3743, 0.6308], ["N", 0.0677, 0.5469, 0.5232], ["Al", 0.9806, 0.6777, 0.512], ["N", 0.8168, 0.6637, 0.5024], ["Al", 0.446, 0.2195, 0.6458], ["O", 0.0947, 0.2245, 0.1135], ["Al", 0.3734, 0.2713, 0.2422], ["O", 0.8483, 0.3823, 0.1667], ["Al", 0.813, 0.7709, 0.6279], ["Al", 0.4246, 0.6414, 0.3691], ["Al", 0.487, 0.2458, 0.9224], ["N", 0.2366, 0.9685, 0.0459], ["O", 0.6025, 0.5795, 0.8685], ["O", 0.3389, 0.6742, 0.5006], ["N", 0.8963, 0.7384, 0.9613], ["Al", 0.7339, 0.9251, 0.1943], ["O", 0.3909, 0.7767, 0.8469], ["N", 0.6519, 0.8208, 0.078], ["N", 0.732, 0.8787, 0.348], ["Al", 0.9049, 0.6721, 0.8092], ["Al", 0.2238, 0.2739, 0.0388], ["O", 0.6019, 0.1398, 0.9312], ["Al", 0.5897, 0.1463, 0.3104], ["Al", 0.2532, 0.7446, 0.2083], ["O", 0.7819, 0.0962, 0.7614], ["N", 0.0144, 0.9877, 0.991], ["Al", 0.293, 0.1564, 0.8456], ["Al", 0.1641, 0.0444, 0.592], ["N", 0.7428, 0.3685, 0.9005], ["Al", 0.1885, 0.5476, 0.6195], ["N", 0.1657, 0.8842, 0.5644], ["O", 0.5036, 0.3898, 0.986], ["N", 0.358, 0.1149, 0.2275], ["O", 0.5216, 0.2904, 0.2802], ["O", 0.1155, 0.3196, 0.5211], ["N", 0.5099, 0.0297, 0.3965], ["N", 0.8238, 0.6629, 0.2299], ["N", 0.9682, 0.7505, 0.6714], ["Al", 0.5614, 0.7902, 0.5736], ["Al", 0.1513, 0.9848, 0.8978], ["Al", 0.8572, 0.3547, 0.0087], ["N", 0.3912, 0.2761, 0.7829], ["Al", 0.4944, 0.8215, 0.1062], ["N", 0.5339, 0.6575, 0.6686], ["N", 0.7121, 0.8928, 0.596], ["Al", 0.4308, 0.5808, 0.5802], ["O", 0.0005, 0.3997, 0.0022], ["O", 0.077, 0.9775, 0.263], ["N", 0.6871, 0.0802, 0.1998], ["N", 0.3028, 0.9997, 0.8153], ["O", 0.1353, 0.4395, 0.734], ["Al", 0.2195, 0.2231, 0.4601], ["Al", 0.2434, 0.6737, 0.8491], ["O", 0.5011, 0.309, 0.5277], ["Al", 0.8359, 0.2445, 0.4328], ["Al", 0.0183, 0.1473, 0.9972], ["Al", 0.9091, 0.14, 0.6751], ["Al", 0.0716, 0.4628, 0.8829], ["Al", 0.4453, 0.0357, 0.5381]]}, "structure_after_r2scan": {"lattice_angstrom": [[11.418, -0.048, 0.01], [-0.048, 11.462, 0.044], [0.01, 0.044, 11.507]], "sites_fractional": [["O", 0.0431, 0.0676, 0.6807], ["N", 0.3079, 0.6068, 0.2666], ["N", 0.8972, 0.3842, 0.4849], ["Al", 0.3581, 0.0623, 0.0811], ["Al", 0.3769, 0.3924, 0.4879], ["Al", 0.062, 0.73, 0.989], ["O", 0.4751, 0.878, 0.2418], ["N", 0.2665, 0.8599, 0.3483], ["Al", 0.7272, 0.7055, 0.371], ["N", 0.6949, 0.4897, 0.3675], ["Al", 0.8119, 0.181, 0.1756], ["Al", 0.6354, 0.4678, 0.9661], ["N", 0.3287, 0.465, 0.6215], ["Al", 0.1045, 0.9322, 0.1212], ["Al", 0.0407, 0.4252, 0.4244], ["O", 0.7632, 0.6985, 0.7545], ["Al", 0.1046, 0.887, 0.402], ["Al", 0.8262, 0.402, 0.7681], ["O", 0.4698, 0.5088, 0.4406], ["Al", 0.5731, 0.8856, 0.3604], ["Al", 0.0063, 0.0783, 0.3478], ["Al", 0.002, 0.327, 0.1846], ["O", 0.765, 0.9867, 0.9559], ["Al", 0.2443, 0.4606, 0.2601], ["O", 0.9527, 0.9573, 0.4341], ["O", 0.0811, 0.4281, 0.2743], ["Al", 0.2999, 0.4116, 0.776], ["O", 0.4656, 0.9516, 0.0174], ["N", 0.4288, 0.8834, 0.5924], ["N", 0.9271, 0.2929, 0.7227], ["N", 0.56, 0.7332, 0.417], ["O", 0.6891, 0.2391, 0.396], ["O", 0.219, 0.3795, 0.925], ["O", 0.142, 0.1532, 0.8954], ["N", 0.3032, 0.3794, 0.1361], ["Al", 0.7635, 0.6984, 0.0788], ["O", 0.3535, 0.7606, 0.0774], ["Al", 0.6643, 0.0099, 0.7019], ["Al", 0.8834, 0.8991, 0.9963], ["Al", 0.6639, 0.5891, 0.7271], ["Al", 0.7876, 0.5004, 0.5006], ["O", 0.8388, 0.1191, 0.528], ["Al", 0.7584, 0.141, 0.9105], ["Al", 0.116, 0.8053, 0.7012], ["N", 0.3573, 0.1891, 0.9907], ["O", 0.1251, 0.601, 0.9328], ["O", 0.6959, 0.5482, 0.084], ["N", 0.3119, 0.1388, 0.5653], ["N", 0.9264, 0.2042, 0.2908], ["Al", 0.3547, 0.4511, 0.999], ["O", 0.1261, 0.1021, 0.4415], ["Al", 0.7646, 0.507, 0.2254], ["Al", 0.3024, 0.8229, 0.5088], ["N", 0.3526, 0.5469, 0.8657], ["Al", 0.803, 0.9651, 0.4696], ["Al", 0.9565, 0.7583, 0.2355], ["O", 0.8767, 0.8793, 0.1534], ["O", 0.5814, 0.9222, 0.8106], ["Al", 0.3714, 0.9814, 0.3058], ["N", 0.0963, 0.7657, 0.1428], ["N", 0.2909, 0.337, 0.3686], ["Al", 0.438, 0.9519, 0.7425], ["O", 0.0228, 0.7516, 0.3796], ["N", 0.867, 0.1948, 0.0202], ["Al", 0.5935, 0.3661, 0.3978], ["N", 0.1495, 0.8157, 0.8697], ["O", 0.9309, 0.519, 0.8139], ["O", 0.2081, 0.6756, 0.7005], ["Al", 0.3267, 0.8725, 0.952], ["Al", 0.6124, 0.9597, 0.958], ["O", 0.7348, 0.4739, 0.6566], ["N", 0.5289, 0.0861, 0.6641], ["Al", 0.4705, 0.6477, 0.8223], ["Al", 0.0212, 0.378, 0.6291], ["N", 0.067, 0.5437, 0.5262], ["Al", 0.9813, 0.6763, 0.514], ["N", 0.8162, 0.6639, 0.5033], ["Al", 0.4458, 0.2193, 0.6449], ["O", 0.0956, 0.2235, 0.1102], ["Al", 0.3732, 0.2709, 0.2424], ["O", 0.8358, 0.3737, 0.1661], ["Al", 0.8134, 0.7709, 0.6277], ["Al", 0.4223, 0.6432, 0.3701], ["Al", 0.4897, 0.246, 0.9215], ["N", 0.2382, 0.9658, 0.0464], ["O", 0.6015, 0.581, 0.8694], ["O", 0.3369, 0.6737, 0.5023], ["N", 0.8961, 0.737, 0.9626], ["Al", 0.7343, 0.9288, 0.1931], ["O", 0.3897, 0.7736, 0.8492], ["N", 0.6518, 0.8213, 0.078], ["N", 0.7321, 0.8806, 0.3466], ["Al", 0.9051, 0.6727, 0.8106], ["Al", 0.227, 0.2709, 0.0399], ["O", 0.6033, 0.1388, 0.9298], ["Al", 0.5913, 0.1463, 0.3082], ["Al", 0.2519, 0.7445, 0.2091], ["O", 0.7831, 0.0962, 0.7604], ["N", 0.015, 0.9857, 0.9918], ["Al", 0.2947, 0.1544, 0.8463], ["Al", 0.1635, 0.0441, 0.5903], ["N", 0.7407, 0.3716, 0.8998], ["Al", 0.1903, 0.548, 0.6206], ["N", 0.165, 0.8838, 0.565], ["O", 0.5032, 0.3895, 0.9863], ["N", 0.3541, 0.115, 0.227], ["O", 0.5219, 0.2897, 0.2795], ["O", 0.1137, 0.3178, 0.5201], ["N", 0.5098, 0.0301, 0.3951], ["N", 0.8233, 0.6611, 0.2314], ["N", 0.9685, 0.7487, 0.6715], ["Al", 0.5617, 0.7914, 0.5736], ["Al", 0.1525, 0.9823, 0.8995], ["Al", 0.8539, 0.3555, 0.0072], ["N", 0.393, 0.2756, 0.7827], ["Al", 0.4941, 0.8209, 0.1071], ["N", 0.5336, 0.6579, 0.6689], ["N", 0.7127, 0.893, 0.595], ["Al", 0.4311, 0.5803, 0.5799], ["O", 0.9983, 0.406, 0.016], ["O", 0.0762, 0.9763, 0.2615], ["N", 0.6899, 0.084, 0.1975], ["N", 0.3051, 0.9977, 0.8176], ["O", 0.1356, 0.4402, 0.7365], ["Al", 0.2191, 0.2234, 0.4599], ["Al", 0.2442, 0.6732, 0.8509], ["O", 0.5021, 0.3102, 0.5273], ["Al", 0.8381, 0.2451, 0.4305], ["Al", 0.0191, 0.1447, 0.9958], ["Al", 0.9092, 0.1431, 0.6732], ["Al", 0.0725, 0.4618, 0.8884], ["Al", 0.4459, 0.0367, 0.5366]]}, "run_times": ["r²SCAN and HSE06 on the channel's crystal in our DFT code (4 atoms): 11 s on 16 vCPUs (Intel Xeon).", "melt and quench of the insulator on the channel with PET-MAD, 10 runs (316 atoms): 770 to 1,393 s each on 16 vCPUs (AMD EPYC, Intel Xeon).", "r²SCAN relaxation of the stack in our DFT code, 10 runs (406 atoms): 304 to 527 s each on 16 vCPUs (AMD EPYC, Intel Xeon).", "melt, quench and vibrations of the glass with PET-MAD, on its energy's gradient, 6 runs (132 atoms): 3,663 to 5,017 s each on 4 vCPUs (Intel Xeon).", "r²SCAN relaxation of the glass in our DFT code, 6 runs (132 atoms): 74 to 415 s each on 16 vCPUs (AMD EPYC, Intel Xeon).", "levels of the glass in our DFT code, once with HSE06 and twice with dielectric-dependent PBE0, 6 runs (132 atoms): 124 to 283 s each on 16 vCPUs (AMD EPYC)."]}